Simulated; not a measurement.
{"formula": "InP", "space_group": "F-43m", "property": "the gap's shift by zero-point motion and by warming, and its slope", "method": {"name": "the gap with temperature, starting from the crystal as relaxed in r²SCAN+rVV10", "program": "VASP 6.6.1; our DFT code; the learned potential PET-OMAD; the learned potential PET-MAD", "settings": {"functional": "r2SCAN"}, "run_in": "r²SCAN", "by_quantity": ["band gap: r²SCAN+rVV10's gap plus its shift to 300 K, by r²SCAN's harmonic phonons, and in part a learned potential's expansion of a structure that it relaxed and DFT didn't", "slope of the gap with temperature, zero-point shift of the gap: r²SCAN's harmonic phonons, and in part a learned potential's expansion of a structure that it relaxed and DFT didn't"], "in_general": "Second-order perturbation theory (Allen, Heine and Cardona, non-adiabatic) shifts the ground state's band edges by PBEsol's or r²SCAN's harmonic phonons, corrected for long polar waves. Thermal expansion comes from a learned potential, which relaxes the crystal itself, and its effect from the ground state's method. Anharmonicity, spin–orbit coupling and excitons are omitted. PBE's zero-point shifts mostly lie within 25% of measured ones (Miglio and others, 2020), and slopes are usually too gentle. A run that names no functional takes r²SCAN where the tool allows that for the crystal, and otherwise PBEsol. In our tests on 15 crystals, r²SCAN's zero-point shifts were 40% over measured ones at the median. PBEsol's shifts are ABINIT's or Quantum ESPRESSO 7.5's, with our own pseudopotentials. r²SCAN's are VASP's, from displaced supercells. Our scripts join the sums and work out α, the expansion, supercells' force constants and, outside ABINIT, the longest waves."}, "caution": "Some of these results are doubtful; see the notes after them.", "values": {"zero-point_shift_of_the_gap_with_r²SCAN's_phonons_in_meV": -68, "shift_of_the_gap_at_300_K_from_the_static_crystal's_with_r²SCAN's_phonons_in_meV": -141, "change_of_the_gap_with_temperature_near_300_K_with_r²SCAN's_phonons_in_meV/K": -0.356, "change_of_the_gap_with_temperature_near_300_K_at_a_fixed_lattice_with_r²SCAN's_phonons_in_meV/K": -0.292, "zero-point_shift_of_the_gap_at_a_fixed_lattice_with_r²SCAN's_phonons_in_meV": -46, "shift_of_the_gap_at_300_K_at_a_fixed_lattice_with_r²SCAN's_phonons_in_meV": -111, "band_gap_at_300_K_with_r²SCAN's_phonons_in_eV": 0.92, "Fröhlich_coupling_α_of_the_more_strongly_coupled_carrier_with_r²SCAN's_phonons": 0.3}, "structure": {"cell": {"a": 5.886}, "sites": [["In", "4a", 0, 0, 0], ["P", "4c", 0.25, 0.25, 0.25]], "relaxed_in": "r²SCAN+rVV10", "starting_structure": "a measured one from the Crystallography Open Database"}, "notes_on_the_results": {"notes": ["The gap with temperature, by the non-adiabatic theory of Allen, Heine and Cardona in VASP, with r²SCAN's electrons and harmonic phonons in the ground state's own cell. Between the ground state's band edges this calculation has a gap of 1.09 eV.", "At a fixed lattice, zero-point motion moves the valence edge (at Γ) by +26 meV and the conduction edge (at Γ) by −20, and so the gap by −46. At 300 K these are +57, −54 and −111 meV.", "For comparison, the long-range field of polar phonons alone would bind a hole by 12 meV (α = 0.29, with ⟨√m⟩² = 0.46 electron masses), and an electron by 5 meV (α = 0.12, with ⟨√m⟩² = 0.08 electron masses). That is Fröhlich's αħω, with ε∞ = 9.6, ε₀ = 12.5 and a mean polar phonon of 42 meV. The Born charges and ε∞ are by perturbation theory in our DFT code, with r²SCAN.", "The phonons' mean energy is 26 meV. The atoms' root mean square displacements along one axis at 0 and 300 K are, in pm: P 4.9 and 9.8; In 4.1 and 10.3.", "The thermal expansion is by the quasi-harmonic approximation to first order, in the learned potential PET-OMAD, on a structure that the potential relaxed and DFT didn't. Put on the ground state's own cell, it changes the volume by +0.39% at 0 K and +0.52% at 300 K. In r²SCAN+rVV10 that moves the gap by −23 and −30 meV, with a slope of −0.065 meV/K near 300 K. A second learned potential, PET-MAD, gives its own expansion, likewise of a structure that it relaxed, by which the gap in r²SCAN+rVV10 moves by −24 and −35 meV, with a slope of −0.081 meV/K. Such potentials' expansions are typically 10 to 20% off measurement.", "In all, the gap lies −68 meV from the static crystal's at 0 K, and −141 meV at 300 K. Near 300 K it changes by −0.356 meV/K: −0.292 by vibrations and −0.065 by expansion. With r²SCAN+rVV10's static gap of 1.06 eV, that leaves 0.92 eV at 300 K.", "The phonons were calculated in one supercell, of 54 atoms and with one wave vector for its electrons, and interpolated to a mesh of 28×28×28, with a correction for longer polar waves. Halving that mesh moves the shifts at 0 and 300 K by 5 and 3 meV, and the slope by 0.01 meV/K. The interpolation has the atoms' dipoles but not their quadrupoles, which overstates the piezoelectric coupling to sound, and can steepen the gap's fall by a few hundredths of a meV/K."], "on_the_method": {"caveats": ["A second learned potential, PET-MAD, gives its own expansion, likewise of a structure that it relaxed, by which the gap in r²SCAN+rVV10 moves by −24 and −35 meV, with a slope of −0.081 meV/K. Such potentials' expansions are typically 10 to 20% off measurement."]}}, "run_times": {"this_calculation": ["Our DFT code, r²SCAN single point (2 atoms, 432 k-points): 1 s on 4 vCPUs (Intel Xeon).", "Our DFT code, r²SCAN DFPT permittivity and Born charges with their ground state (2 atoms, 432 k-points, 1,536-point non-uniform k-mesh for the field's response in a reduced basis): 64 s on 4 vCPUs (Intel Xeon).", "The learned potential PET-OMAD, relaxation, and quasi-harmonic phonons in supercells (2-atom unit cell): 28 s on 4 vCPUs (AMD EPYC).", "Our DFT code, r²SCAN+rVV10 single point, 7 runs (2 atoms, 9×9×9 k-mesh): 2 to 5 s each on 4 vCPUs (Intel Xeon), summing to 26 s.", "Our DFT code, r²SCAN+rVV10 single point with band energies, 8 runs (2 atoms, 6×6×6 k-mesh): from 2 s (bands at 32 k-points) to 11 s (bands at 1 k-point) on 4 vCPUs (Intel Xeon), summing to 35 s.", "The learned potential PET-MAD, relaxation, and quasi-harmonic phonons in supercells (2-atom unit cell): 42 s on 4 vCPUs (AMD EPYC)."]}}